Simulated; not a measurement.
{"formula": "Mg2SiO4", "space_group": "Pnma", "property": "dielectric response", "method": {"name": "r²SCAN perturbation theory, at 0 K", "program": "our DFT code", "known_error": "In our tests against measurements, in r²SCAN, electronic permittivities of main-group and closed-shell compounds were typically 4% too high (65 crystals), and static ones under 20 were 4% off (85, mostly measured at room temperature)."}, "notes": ["The indices and the reflectance, at normal incidence, hold well below the gap and above the vibrations, and the polarisability is by Clausius and Mossotti's relation. A single permittivity is a mean over directions, and the single index and the reflectance follow from the mean electronic permittivity. The principal indices are listed lowest first, and the birefringence is their spread.", "Tensors have x along a and y in the plane of a and b, and a Born tensor is that of the atom at its site's listed position, with a row for each direction of the field. An element's sites are numbered in the structure's order.", "The listed frequencies are harmonic, at Γ and transverse, with each degenerate set given once. Stability away from Γ wasn't calculated.", "The remaining notes are on the crystal's structure and ground state.", "The gap in r²SCAN is typically 20 to 30% too narrow, by our tests."], "caution": "The crystal's structure or ground state is in some doubt; see the notes after the results.", "structure": {"cell": {"a": 10.183, "b": 5.974, "c": 4.752}, "sites": [["Mg", "4a", 0, 0, 0], ["Mg", "4c", 0.2233, 0.25, 0.4911], ["Si", "4c", 0.4062, 0.25, 0.9259], ["O", "4c", 0.0535, 0.25, 0.722], ["O", "4c", 0.4084, 0.25, 0.266], ["O", "8d", 0.163, 0.5326, 0.2765]], "relaxed_in": "r²SCAN", "starting_structure": "a measured one from the Crystallography Open Database"}, "values": {"static_permittivity": 6.88, "electronic_permittivity": 2.72, "ionic_permittivity": 4.16, "refractive_index": 1.65, "principal_refractive_indices": [1.635, 1.65, 1.667], "birefringence": 0.032, "reflectance_below_the_gap": 0.06, "electronic_polarisability_Å3_per_formula_unit": 6.3, "static_permittivity_tensor": [[7.21, 0, 0], [0, 6.67, 0], [0, 0, 6.76]], "electronic_permittivity_tensor": [[2.67, 0, 0], [0, 2.72, 0], [0, 0, 2.78]], "born_charges_e": [{"site": "Mg1", "mean": 1.99, "tensor": [[1.76, -0.26, 0.09], [-0.23, 2.0, -0.14], [0, 0, 2.21]]}, {"site": "Mg2", "mean": 2.12, "tensor": [[2.31, 0, 0.08], [0, 2.08, 0], [-0.02, 0, 1.97]]}, {"site": "Si", "mean": 2.89, "tensor": [[2.65, 0, 0.02], [0, 2.93, 0], [0.01, 0, 3.09]]}, {"site": "O1", "mean": -1.75, "tensor": [[-2.02, 0, -0.13], [0, -1.57, 0], [-0.08, 0, -1.65]]}, {"site": "O2", "mean": -1.78, "tensor": [[-1.43, 0, -0.01], [0, -1.51, 0], [-0.01, 0, -2.39]]}, {"site": "O3", "mean": -1.74, "tensor": [[-1.63, 0.22, 0.11], [0.24, -1.97, -0.11], [0.09, -0.04, -1.62]]}], "infrared_active_frequencies_cm-1": [145, 202, 203, 276, 278, 278, 291, 291, 295, 307, 320, 353, 384, 396, 405, 412, 420, 420, 459, 475, 478, 505, 506, 508, 529, 532, 604, 626, 835, 836, 873, 876, 960, 977, 986], "permittivity_that_each_adds": [0.02, 0.0, 0.01, 0.01, 0.02, 0.02, 0.51, 0.39, 0.1, 0.01, 0.03, 0.39, 0.29, 0.18, 0.53, 0.22, 0.25, 0.07, 0.07, 0.0, 0.07, 0.12, 0.15, 0.02, 0.05, 0.0, 0.07, 0.0, 0.03, 0.0, 0.14, 0.2, 0.06, 0.1, 0.0], "other_optical_frequencies_cm-1": [103, 178, 187, 189, 193, 222, 229, 247, 248, 256, 290, 294, 310, 318, 321, 325, 331, 342, 345, 358, 369, 379, 383, 386, 416, 426, 427, 439, 444, 480, 513, 544, 580, 584, 590, 607, 630, 825, 838, 857, 865, 884, 911, 922, 966, 977], "highest_polar_longitudinal_frequency_cm-1": 1076}, "measured": ["The measured highest infrared-active phonon that isn't an LO mode is 987 cm⁻¹, by infrared reflectivity, on a single crystal (quoted by Méheut et al., arXiv:2609.03486, 2026).", "A measured frequency includes anharmonicity, which a harmonic one leaves out, and a mode that the measurement doesn't see can lie higher.", "Measured: highest zone-centre phonon 975 cm⁻¹ (293 K, polarized Raman spectroscopy).", "Measured: highest zone-centre phonon 987 cm⁻¹ (single crystal, infrared reflectivity).", "Measured: refractive index 1.63 (forsterite, at 589 nm, single value).", "Measured: refractive index 1.63 (forsterite, at 589 nm, single listed value).", "Measured: refractive index 1.65 (orthorhombic, at 589 nm).", "Measured: size of the birefringence 0.035 (forsterite, at 589 nm).", "Measured: size of the birefringence 0.035 (forsterite, at 589 nm, gamma minus alpha).", "Measured: static permittivity 6.2 (forsterite, at 1 MHz).", "Measured: static permittivity 6.22 (forsterite, 298 K).", "Measured: static permittivity 6.5 (forsterite, ceramic, at 1 MHz)."], "ground_state": {"method": "r²SCAN", "program": "our DFT code", "energy_above_hull_meV_per_atom": 0, "magnetic_order": "none"}, "notes_on_the_results": {"notes": ["Of the 4.16 that the ions add to the mean permittivity, 0.53 comes from the vibration at 405 cm⁻¹ (kinetic energy 51% Mg and 47% O), 0.51 from that at 291 cm⁻¹ (74% Mg, 14% O and 11% Si) and 0.39 from that at 291 cm⁻¹ (78% Mg and 15% O). The polar vibrations' mean frequency, weighted by what each adds and taken over inverse squares, is 384 cm⁻¹. That leaves out those under 291 cm⁻¹, which together add only 0.08.", "The lowest optical vibration's kinetic energy is 41% O, 38% Mg and 21% Si, and the highest one's 53% O and 47% Si.", "The structure's symmetry forbids piezoelectricity.", "The remaining notes are on the crystal's structure and ground state.", "Only estimates put some other structures of this formula higher, so one may still be lower. They rest partly on a stored DFT result in ABINIT's r²SCAN, shifted by a fit to the scale of our DFT code's r²SCAN, and partly on structures that a learned potential relaxed, and DFT didn't."]}, "run_times": {"this_property": ["Our DFT code, r²SCAN DFPT Γ-point phonons, permittivity and Born charges with their ground state (28 atoms, 36 k-points): 69 s on one H100 GPU."]}}